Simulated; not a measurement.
{"material": "Mo(110) on SiO₂(110) (rutile structure)", "family": "metal films on oxides and halides", "design": {"metal": "Mo(110)", "substrate": "r-SiO2(110)"}, "interface": "Mo(110) on SiO₂(110) (rutile structure)", "metal_structure": "bcc", "model": "A clean film on a clean face, at 0 K. It is strained to a common cell with at least six of its atoms to a layer, and never to a smaller one or a multiple of that, even where the two lattices match, so it usually meets the face at many different sites. The work of adhesion is the work to part them, or twice the metal's surface energy if that is less. The contact angle follows from it by the Young–Dupré equation.", "method": "r²SCAN+rVV10 with PAW at 450 eV, in the DFT code. The learned potential PET-MAD searched for the face's reconstruction and the film's placing, and DFT relaxed the lowest that it found, with the ceramic's lower half held and the film's outer layers rigid. There is no dipole correction. The ceramic's surface energy is the mean for slabs of six and of seven layers, which give 1.68 and 1.69 J/m², by r²SCAN+rVV10, with its own PAW datasets and a smooth cutoff centred on 540 eV. Those two had every atom free, 0.05 eV of smearing and a dipole correction. Each material's crystal, the ceramic's surface energy, the metal's and an insulator's band edges were calculated once beforehand, and aren't among this design's timed runs. The crystals and edges are from the DFT code, and a surface energy whose method isn't given above is from the DFT code.", "check_against_measurements": {"summary": "The work of adhesion was compared with published wetting, mostly read at second hand (Harding 1970, Ogino 1973, Li 1992, Gladkikh 2015, and others). Nearly all is of liquid drops, whose works were divided by 0.78, the median ratio of the liquids' measured tensions to the calculated surface energies. On 46 pairs, changes were 0.73 J/m² off, against 0.84 for predicting none, but changes of substrate alone were no better than predicting none, and Fe, Co and Ni on silica came out about 1 J/m² too low. So the least change is supported only for a change of metal. A single contact angle, fitted to all pairs, does better, at 0.60. Pairs that reacted in the laboratory were left out, though some are allowed here, such as Ti on MgO. The angle was not scored, and the height and the barrier are unchecked. Three pairs that were found later, on Y₂O₃ and BaTiO₃, were missed by 0.4 to 0.6 J/m², and leave those figures nearly as they are. Only 16 of the listed crystals were compared, so the rest are unchecked, as are films of Sb, Bi and compounds.", "properties": {"work of adhesion": {"bar": "missed, with an error in a change of 0.73 J/m² where at most 0.45 was allowed, and 73% of signs right where 80% were needed", "least_change_taken_as_resolved": "0.8 J/m²"}}, "failed": {"a work of adhesion's change between two substrates": "an error in a change of 0.68 J/m², against a bar of 0.45 and 0.60 for predicting no change"}}, "caution": "Some of these results are doubtful; see the notes after them.", "work_of_adhesion_J_per_m2": 1.66, "work_to_part_J_per_m2": 1.66, "work_to_part_before_sides_relax_J_per_m2": 3.59, "work_to_part_by_PET_MAD_J_per_m2": 1.05, "given_back_as_sides_relax_J_per_m2": {"film": 0.14, "ceramic": 1.79}, "contact_angle_degrees": 121, "metal_surface_energy_J_per_m2": 3.37, "ceramic_surface_energy_mean_of_both_faces_J_per_m2": 1.68, "first_layer_above_highest_ceramic_atom_angstrom": 1.92, "first_layer_to_nearest_ceramic_atom": {"Mo–O": {"least_angstrom": 2.13, "mean_angstrom": 2.59, "film_atoms": 9, "film_atoms_near_the_least": 6, "near_means_within_angstrom": 0.35}, "Mo–Si": {"least_angstrom": 2.85, "mean_angstrom": 3.15, "film_atoms": 9, "film_atoms_near_the_least": 4, "near_means_within_angstrom": 0.35}}, "in_the_top_angstrom_of_a_cell_of_the_bare_face": "1 O and 1 Si", "area_angstrom2": 63.0, "film_principal_strains": [0.0315, -0.0286], "angle_as_laid_between_film_shortest_in_plane_bond_and_face_shortest_repeat_degrees": 29.0, "k_mesh": [5, 2, 1], "electron_barrier_with_HSE06_edges_eV": 4.03, "ceramic_HSE06_gap_on_its_mesh_eV": 7.74, "barrier_range_over_the_middle_atoms_eV": 2.73, "barrier_definition": "The bulk's HSE06 conduction edge, lined up on the electrostatic potential at the slab's middle atoms, less the slab's r²SCAN+rVV10 Fermi level. The range is the span of those atoms' line-ups. That span is between single sites of a thin, relaxed slab, and isn't the mean's error. In 173 test designs the innermost atoms alone moved the mean by at most about 0.25 eV.", "bulk_HSE06_and_r2SCAN_edges_seconds_on_16_CPUs": 4, "crystals": ["SiO₂ is indexed in P42/mnm, with a = 4.175 Å, c = 2.668 Å, as DFT relaxed it. It started from the Crystallography Open Database's entry 9005796, which PET-MAD relaxed first."], "structure_relaxed_by_PET_MAD": {"cell_angstrom": [[0.0, 5.336, 0.0], [-11.81, 0.0, 0.0], [0.0, 0.0, 27.888]], "elements": ["O", "O", "O", "O", "Si", "Si", "Si", "Si", "O", "O", "O", "O", "O", "O", "O", "O", "Si", "Si", "Si", "Si", "O", "O", "O", "O", "O", "O", "O", "O", "Si", "Si", "Si", "Si", "O", "O", "O", "O", "O", "O", "O", "O", "Si", "Si", "Si", "Si", "O", "O", "O", "O", "O", "O", "O", "O", "Si", "Si", "Si", "Si", "O", "O", "O", "O", "O", "O", "O", "O", "Si", "Si", "Si", "Si", "O", "O", "O", "O", "Mo", "Mo", "Mo", "Mo", "Mo", "Mo", "Mo", "Mo", "Mo", "Mo", "Mo", "Mo", "Mo", "Mo", "Mo", "Mo", "Mo", "Mo", "Mo", "Mo", "Mo", "Mo", "Mo", "Mo", "Mo", "Mo", "Mo", "Mo", "Mo", "Mo", "Mo", "Mo", "Mo", "Mo", "Mo", "Mo"], "positions_angstrom": [[-2.952, 5.333, 5.5], [-8.857, 5.333, 5.5], [-2.952, 2.665, 5.5], [-8.857, 2.665, 5.5], [-2.952, 1.331, 6.499], [-8.857, 1.331, 6.499], [-2.952, 3.999, 6.499], [-8.857, 3.999, 6.499], [-4.816, 1.332, 6.539], [-10.72, 1.332, 6.539], [-4.816, 4.0, 6.539], [-10.72, 4.0, 6.539], [-1.088, 1.332, 6.538], [-6.993, 1.332, 6.538], [-1.088, 4.0, 6.538], [-6.993, 4.0, 6.538], [-11.809, 5.334, 6.781], [-5.904, 5.334, 6.781], [-11.809, 2.666, 6.781], [-5.904, 2.666, 6.781], [-2.952, 5.335, 7.809], [-8.857, 5.335, 7.809], [-2.952, 2.667, 7.809], [-8.857, 2.667, 7.809], [-0.0, 5.335, 8.478], [-5.905, 5.335, 8.478], [-0.0, 2.667, 8.478], [-5.905, 2.667, 8.478], [0.0, 1.334, 9.617], [-5.905, 1.334, 9.617], [0.0, 4.002, 9.617], [-5.905, 4.002, 9.617], [-1.806, 1.334, 9.617], [-7.711, 1.334, 9.617], [-1.806, 4.002, 9.617], [-7.711, 4.002, 9.617], [-4.099, 1.334, 9.617], [-10.004, 1.334, 9.617], [-4.099, 4.002, 9.617], [-10.004, 4.002, 9.617], [-2.952, 0.0, 9.617], [-8.857, 0.0, 9.617], [-2.952, 2.668, 9.617], [-8.857, 2.668, 9.617], [0.001, 5.336, 10.76], [-5.906, 5.335, 10.774], [0.001, 2.668, 10.735], [-5.905, 2.668, 10.738], [-2.965, 5.311, 11.506], [-8.844, 5.36, 11.509], [-2.972, 2.64, 11.473], [-8.837, 2.697, 11.476], [-2.938, 1.297, 12.645], [-8.869, 1.388, 12.639], [-2.941, 3.95, 12.636], [-8.87, 4.041, 12.65], [-4.771, 1.258, 12.795], [-10.691, 1.399, 12.673], [-4.78, 4.022, 12.749], [-10.685, 3.983, 12.671], [-1.126, 1.354, 12.663], [-7.027, 1.316, 12.753], [-1.12, 3.939, 12.673], [-7.033, 4.08, 12.808], [-0.002, 5.338, 12.968], [-5.904, 5.337, 12.434], [0.001, 2.669, 12.386], [-5.902, 2.669, 13.175], [-2.846, 5.246, 13.847], [-8.964, 5.429, 13.848], [-2.964, 2.61, 13.76], [-8.848, 2.727, 13.765], [-14.403, 7.61, 15.793], [-13.101, 5.157, 15.61], [-11.819, 8.016, 15.874], [-17.121, 6.884, 15.751], [-15.768, 4.654, 15.74], [-19.683, 6.048, 15.744], [-18.323, 9.156, 15.753], [-22.35, 5.538, 15.612], [-21.048, 8.424, 15.797], [-13.806, 8.947, 17.905], [-12.464, 6.521, 17.882], [-11.17, 4.182, 17.883], [-16.412, 8.324, 17.922], [-15.097, 5.958, 17.893], [-19.032, 7.713, 17.923], [-17.723, 5.349, 17.938], [-21.638, 7.092, 17.907], [-20.348, 4.744, 17.894], [-14.444, 7.424, 20.165], [-13.131, 5.052, 20.165], [-11.819, 8.017, 20.165], [-17.068, 6.831, 20.165], [-15.756, 4.46, 20.165], [-19.692, 6.238, 20.165], [-18.38, 9.202, 20.165], [-22.317, 5.645, 20.165], [-21.005, 8.61, 20.165], [-13.788, 8.906, 22.388], [-12.475, 6.535, 22.388], [-11.163, 4.163, 22.388], [-16.412, 8.313, 22.388], [-15.1, 5.942, 22.388], [-19.036, 7.72, 22.388], [-17.724, 5.349, 22.388], [-21.661, 7.127, 22.388], [-20.348, 4.756, 22.388]]}, "structure_relaxed_by_DFT": {"cell_angstrom": [[0.0, 5.336, 0.0], [-11.81, 0.0, 0.0], [0.0, 0.0, 27.888]], "elements": ["O", "O", "O", "O", "Si", "Si", "Si", "Si", "O", "O", "O", "O", "O", "O", "O", "O", "Si", "Si", "Si", "Si", "O", "O", "O", "O", "O", "O", "O", "O", "Si", "Si", "Si", "Si", "O", "O", "O", "O", "O", "O", "O", "O", "Si", "Si", "Si", "Si", "O", "O", "O", "O", "O", "O", "O", "O", "Si", "Si", "Si", "Si", "O", "O", "O", "O", "O", "O", "O", "O", "Si", "Si", "Si", "Si", "O", "O", "O", "O", "Mo", "Mo", "Mo", "Mo", "Mo", "Mo", "Mo", "Mo", "Mo", "Mo", "Mo", "Mo", "Mo", "Mo", "Mo", "Mo", "Mo", "Mo", "Mo", "Mo", "Mo", "Mo", "Mo", "Mo", "Mo", "Mo", "Mo", "Mo", "Mo", "Mo", "Mo", "Mo", "Mo", "Mo", "Mo", "Mo"], "positions_angstrom": [[-2.952, 5.333, 5.5], [-8.857, 5.333, 5.5], [-2.952, 2.665, 5.5], [-8.857, 2.665, 5.5], [-2.952, 1.331, 6.499], [-8.857, 1.331, 6.499], [-2.952, 3.999, 6.499], [-8.857, 3.999, 6.499], [-4.816, 1.332, 6.539], [-10.72, 1.332, 6.539], [-4.816, 4.0, 6.539], [-10.72, 4.0, 6.539], [-1.088, 1.332, 6.538], [-6.993, 1.332, 6.538], [-1.088, 4.0, 6.538], [-6.993, 4.0, 6.538], [-11.809, 5.334, 6.781], [-5.904, 5.334, 6.781], [-11.809, 2.666, 6.781], [-5.904, 2.666, 6.781], [-2.952, 5.335, 7.809], [-8.857, 5.335, 7.809], [-2.952, 2.667, 7.809], [-8.857, 2.667, 7.809], [-0.0, 5.335, 8.478], [-5.905, 5.335, 8.478], [-0.0, 2.667, 8.478], [-5.905, 2.667, 8.478], [0.0, 1.334, 9.617], [-5.905, 1.334, 9.617], [0.0, 4.002, 9.617], [-5.905, 4.002, 9.617], [-1.806, 1.334, 9.617], [-7.711, 1.334, 9.617], [-1.806, 4.002, 9.617], [-7.711, 4.002, 9.617], [-4.099, 1.334, 9.617], [-10.004, 1.334, 9.617], [-4.099, 4.002, 9.617], [-10.004, 4.002, 9.617], [-2.952, 0.0, 9.617], [-8.857, 0.0, 9.617], [-2.952, 2.668, 9.617], [-8.857, 2.668, 9.617], [-0.0, 5.336, 10.752], [-5.905, 5.336, 10.757], [-0.0, 2.668, 10.726], [-5.905, 2.668, 10.729], [-2.965, 5.31, 11.468], [-8.847, 5.361, 11.467], [-2.97, 2.635, 11.442], [-8.842, 2.7, 11.442], [-2.942, 1.286, 12.625], [-8.864, 1.394, 12.612], [-2.948, 3.942, 12.612], [-8.871, 4.05, 12.624], [-4.776, 1.264, 12.757], [-10.686, 1.395, 12.632], [-4.779, 4.011, 12.686], [-10.684, 3.986, 12.632], [-1.129, 1.349, 12.632], [-7.034, 1.324, 12.685], [-1.127, 3.939, 12.632], [-7.037, 4.072, 12.758], [-0.002, 5.335, 12.938], [-5.906, 5.335, 12.436], [-0.002, 2.667, 12.394], [-5.906, 2.667, 13.13], [-2.861, 5.238, 13.793], [-8.952, 5.434, 13.793], [-2.968, 2.6, 13.725], [-8.844, 2.736, 13.725], [-14.392, 7.591, 15.787], [-13.062, 5.133, 15.579], [-11.814, 8.01, 15.813], [-17.126, 6.898, 15.687], [-15.763, 4.659, 15.738], [-19.672, 6.029, 15.738], [-18.311, 9.125, 15.686], [-22.376, 5.552, 15.578], [-21.044, 8.43, 15.785], [-13.803, 8.943, 17.899], [-12.466, 6.522, 17.864], [-11.161, 4.168, 17.863], [-16.424, 8.313, 17.896], [-15.099, 5.954, 17.87], [-19.012, 7.713, 17.895], [-17.718, 5.344, 17.933], [-21.633, 7.083, 17.898], [-20.338, 4.736, 17.869], [-14.437, 7.421, 20.121], [-13.125, 5.05, 20.121], [-11.813, 8.014, 20.121], [-17.062, 6.828, 20.121], [-15.749, 4.457, 20.121], [-19.686, 6.236, 20.121], [-18.374, 9.2, 20.121], [-22.31, 5.643, 20.121], [-20.998, 8.607, 20.121], [-13.781, 8.903, 22.344], [-12.469, 6.532, 22.344], [-11.157, 4.16, 22.344], [-16.406, 8.311, 22.344], [-15.093, 5.939, 22.344], [-19.03, 7.718, 22.344], [-17.718, 5.346, 22.344], [-21.654, 7.125, 22.344], [-20.342, 4.753, 22.344]]}, "notes_on_the_results": {"warnings": ["The film lies on a thinner slab than the surface energy is for, and wasn't tried on a thicker one."]}, "run_times": ["search of a film's placings with PET-MAD (108 atoms): 106 s on 16 vCPUs (AMD EPYC).", "r²SCAN+rVV10 relaxation of a slab, 5 runs (36 to 108 atoms): 20 to 315 s each on 16 vCPUs (AMD EPYC).", "r²SCAN+rVV10 levels of a slab (108 atoms): 54 s on 16 vCPUs (AMD EPYC)."]}